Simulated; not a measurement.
{"formula": "K2Ho2PaSe6", "space_group": "C2/m", "property": "relaxed structure and formation energy", "method": {"name": "r²SCAN+rVV10", "program": "our DFT code", "known_error": "On compounds of Pa to Cm in our tests, with or without rVV10, it missed over 50 measured formation enthalpies by 0.07 to 0.08 eV per atom and 147 volumes by 2.2% on average. Its competing phases and elements may have used any of our builds. Put on one zero, their energies agreed within 0.13 meV per atom in nine of ten, but about one magnetic run in fifty ended in another state."}, "notes": ["A learned potential took the relaxation's first steps, and DFT finished it. No distortion of lower symmetry was looked for, except any that an order of spins or orbitals brings, so the crystal may be unstable against one.", "The values with spin–orbit coupling rest on a further run, with no atom moved and the spins started along c. All the others leave it out. With Pa to Cm we haven't tested the coupling's effect on the formation energy against measurement, and it can differ much between functionals and between programs.", "The hull is built from a list of measured and predicted phases of these elements, in the same method. Most of those were relaxed by a learned potential and then loosely by DFT, which in a few left the potential's cell as it was.", "A label such as Se1 counts that element's sites, in the structure's order.", "Our list of phases has no other structure of this formula, so none was compared.", "Few compounds of Pa have been made, so a missing competing phase is likelier than usual.", "Ho is calculated as trivalent, with its 4f electrons held in the core, so their moment and levels are left out. Its PAW file is pslibrary's, regenerated with an added f projector that was set by agreement with VASP.", "Holding 4f in the core leaves false steps in formation energy from one lanthanide to the next. The energy above the hull mostly cancels these steps. A frozen 4f shell overstates the lanthanides' contraction. In our r²SCAN tests against measured cells, insulators' volumes were typically 2% too large with Pr or Nd and 1 to 2% too small with Dy to Tm, against 0.5% too large with Y, La or Lu.", "A partly filled 5f shell has several states in r²SCAN, and a calculation can end in one that is up to 0.1 eV per atom above the lowest, with another gap and another ranking of the magnetic orders.", "The moments on protactinium are the spins alone, without the orbital moment, which opposes the spin and is usually as large or larger. The real moments on protactinium, and their order, may be quite different, or they may vanish.", "Protactinium has no stable isotope, so this crystal is radioactive.", "In our tests on compounds of Th, Pa and U, spin–orbit coupling's change in the formation energy was up to 0.08 eV per atom more positive in VASP than in our DFT code.", "With spin–orbit coupling a gap in r²SCAN+rVV10 is usually too narrow, so it needn't be nearer the real one than the gap without.", "Its values with spin–orbit coupling are our DFT code's without it, plus the changes that VASP finds in r²SCAN, since our DFT code can't add it with our PAW files that hold 4f electrons in the core.", "r²SCAN+rVV10 can choose the wrong magnetic order, or give one to a crystal that really has none."], "caution": "Some of these results are doubtful; see the notes after them.", "structure": {"cell": {"a": 7.161, "b": 12.415, "c": 8.036, "beta": 107.34}, "sites": [["K", "4g", 0, 0.167, 0], ["Ho", "4h", 0, 0.3335, 0.5], ["Pa", "2c", 0, 0, 0.5], ["Se", "4i", 0.2665, 0, 0.2955], ["Se", "8j", 0.2354, 0.1673, 0.7045]], "relaxed_in": "r²SCAN+rVV10", "before_relaxation": {"source": "a calculated one from the Alexandria database", "space_group": "C2/m", "cell": {"a": 7.217, "b": 12.49, "c": 8.229, "beta": 107.15}, "sites": [["K", "4g", 0, 0.1675, 0], ["Ho", "4h", 0, 0.3334, 0.5], ["Pa", "2c", 0, 0, 0.5], ["Se", "4i", 0.2646, 0, 0.2996], ["Se", "8j", 0.2332, 0.1664, 0.7008]]}}, "values": {"formation_energy_eV_per_atom": -1.928, "energy_above_hull_meV_per_atom": 13, "band_gap_eV": 0.78, "gap_is_direct": false, "least_direct_gap_eV": 0.8, "density_g_per_cm3": 5.42, "volume_Å3_per_atom": 31.0, "magnetic_order_without_4f_moments": "ferromagnetic", "kind_of_order_is_decided_in_this_method": false, "net_moment_without_4f_moments_μB_per_formula_unit": 1.0, "formation_energy_with_spin_orbit_eV_per_atom": -1.914, "band_gap_with_spin_orbit_eV": 0.65, "dimensions_of_bonding": 3, "is_polar": false, "nearest_neighbours_Å": {"Ho–Se": 2.85, "Pa–Se": 2.86, "K–Se": 3.28}, "neighbours": {"K": "6 Se (2 at 3.28 and 4 at 3.30 Å) [KSe₆ octahedron, angles 78 to 102°]", "Ho": "6 Se at 2.85 Å [HoSe₆ octahedron]", "Pa": "6 Se (4 at 2.86 and 2 at 2.87 Å) [PaSe₆ octahedron]", "Se1": "2 Ho at 2.85 Å, 1 Pa at 2.87 Å and 2 K at 3.30 Å", "Se2": "2 Ho at 2.85 Å, 1 Pa at 2.86 Å and 2 K at 3.28 and 3.30 Å"}, "lowest_mixture_of_other_formulas": [{"formula": "KHoSe2", "space_group": "R-3m", "share_of_atoms": 0.727, "formation_energy_eV_per_atom": -2.055, "structure_is_by_analogy": true}, {"formula": "PaSe2", "space_group": "Pnma", "share_of_atoms": 0.273, "formation_energy_eV_per_atom": -1.637, "structure_is_by_analogy": true}], "energy_above_that_mixture_meV_per_atom": 13}, "notes_on_the_results": {"notes": ["Through its 6 Se, Ho shares edges with 3 Ho and 3 Pa. Through its 6 Se, Pa shares edges with 6 Ho. That count leaves out K.", "The formation energy is relative to bcc K, hcp Ho (taken without spin, though weak 5d moments would lower that metal by about 20 meV per atom in r²SCAN with 4f frozen), tetragonal Pa and trigonal Se.", "The magnetic order is undecided, since the lowest states are too close to rank with confidence.", "The band gap is indirect, from Γ to the zone-boundary point k = (0.5, 0.5, −0.5). Both edges of the gap belong to the majority spin. The least direct gap within one spin lies at the zone-boundary point k = (0, 1, 0). r²SCAN puts the filled 5f levels of protactinium too high and the empty ones too low, so the real gap may be much wider than r²SCAN's. Here k is in the reciprocal axes of the conventional cell.", "In VASP's r²SCAN, the gap with spin–orbit coupling is 0.74 eV, against 0.87 eV without it. Its band edges weren't searched for again with spin–orbit coupling, so its gap with that may be too wide."]}, "run_times": {"relaxation_and_ground_state": ["The learned potential PET-OMat, first guess at the structure, which DFT may not use (11 atoms): 7 s on 4 vCPUs (AMD EPYC).", "Our DFT code, r²SCAN+rVV10 single point, 2 runs (11 atoms): 17 s (4×4×4 k-mesh, light settings) and 25 s (24 k-points, spin-polarised) on 4 vCPUs (Intel Xeon).", "Our DFT code, r²SCAN+rVV10 single point, 9 runs (spin-polarised): from 11 s (11 atoms, 4×4×4 k-mesh, light settings) to 66 s (22 atoms, 54 k-points) on 16 vCPUs, summing to 4.7 min.", "Our DFT code, r²SCAN+rVV10 relaxation (11 atoms, 63 k-points, spin-polarised, 5 steps): 26 s on 16 vCPUs (Intel Xeon).", "Our DFT code, r²SCAN+rVV10 single point with band energies, 2 runs (11 atoms, 108 k-points, spin-polarised): 23 s (bands at 17 k-points) and 63 s (bands at 130 k-points) on 16 vCPUs (Intel Xeon)."]}}